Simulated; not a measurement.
{"formula": "NaY2PaS6", "space_group": "R3", "property": "Bader charges", "method": {"name": "r²SCAN+rVV10, with Bader's analysis of the density", "program": "our DFT code", "known_error": "In our tests on over 100 crystals, our DFT code's and VASP's mean charges of an element differed by 0.01 e in the median, and by about 0.3 e at most, in perchlorates, where our DFT code's match a calculation with all the electrons."}, "notes": ["A Bader charge is not an oxidation state: in a salt it's usually smaller, and in an alloy it also counts how the atoms share the space.", "Our own script averages the atoms' charges, and gives any maximum of the density on a bond between two like atoms of a non-metal or metalloid to those atoms.", "The values leave out spin–orbit coupling.", "The remaining notes are on the crystal's structure and ground state.", "Few compounds of Pa have been made, so a missing competing phase is likelier than usual.", "The gap in r²SCAN+rVV10 is typically 20 to 30% too narrow, by our tests.", "With spin–orbit coupling a gap in r²SCAN+rVV10 is usually too narrow, so it needn't be nearer the real one than the gap without."], "structure": {"cell": {"a": 6.895, "c": 18.491}, "sites": [["Na", "3a", 0, 0, 0], ["Y", "3a", 0, 0, 0.2041], ["Y", "3a", 0, 0, 0.7141], ["Pa", "3a", 0, 0, 0.5161], ["S", "9b", 0.0118, 0.3595, 0.778], ["S", "9b", 0.0548, 0.6911, 0.276]], "relaxed_in": "r²SCAN+rVV10", "starting_structure": "a calculated one from the Alexandria database"}, "values": {"mean_charges_e": {"Na": 0.87, "Y": 2.05, "Pa": 2.37, "S": -1.22}, "mean_basin_volumes_Å3": {"Na": 9.5, "Y": 14.8, "Pa": 18.8, "S": 32.6}}, "ground_state": {"method": "r²SCAN+rVV10", "program": "our DFT code", "energy_above_hull_meV_per_atom": 50, "magnetic_order": "none"}, "run_times": {"this_property": ["Our DFT code, r²SCAN+rVV10 single point with Bader charges (10 atoms, 196 k-points): 47 s on 4 vCPUs (Intel Xeon)."]}}